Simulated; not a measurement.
{"formula": "TiNi4Pt7", "space_group": "P-1", "property": "orbital make-up of the electronic states", "method": {"name": "r²SCAN, with Löwdin's projections of the states", "program": "our DFT code", "known_error": "In our tests on 61 crystals, our DFT code and VASP agreed within 0.05 eV on a centre and 1 point on a share nine times in ten, but another choice of orbitals often changes a share by 10 to 60% of itself, and typically moves a centre by 0.1 eV, or by 0.3 for an early metal's d and 0.7 for a metal's p."}, "notes": ["Our DFT code projects the states on free atoms' orbitals, made orthogonal by Löwdin's method, and our own script averages over energy, so counts and shares are approximate.", "A shell's centre is the mean energy of the middle 80% of its filled states, over all its element's atoms, and its marks are the means around their 10% and 90% points. Its count includes its share of the bonds, so a formally empty shell has one too.", "Energies are from the Fermi level, and states are counted down to −12 eV, or −17 for Ti 3d. A shell may have gaps between its marks, so its centre is a mean and needn't be a level. Weight in a distant band can pull a mark far out, and the centre too.", "Densities of states are of both spins, and are converged to about 5%, except beside narrow peaks and in dips. Those at the Fermi level are averaged over about 0.1 eV, so beside a steep edge they take in its tail.", "The rest of the states lies in shells that aren't named, such as most elements' outer s, or in no orbital, as between the atoms. Most metals' empty p shells aren't projected on, so their neighbours' counts and shares take in part of that weight.", "These states are calculated without spin–orbit coupling, which would split Pt 5d.", "The remaining notes are on the crystal's structure and ground state.", "r²SCAN can give a metal moments that are too large, or that the real one lacks, and can choose the wrong order."], "structure": {"cell": {"a": 4.73, "b": 5.378, "c": 7.106, "alpha": 77.36, "beta": 71.15, "gamma": 88.88}, "sites": [["Ti", "1a", 0, 0, 0], ["Ni", "2i", 0.1695, 0.4161, 0.3354], ["Ni", "2i", 0.3453, 0.8336, 0.6644], ["Pt", "1c", 0, 0.5, 0], ["Pt", "2i", 0.1627, 0.9175, 0.341], ["Pt", "2i", 0.3206, 0.3324, 0.6651], ["Pt", "2i", 0.4897, 0.7488, 1.0002]], "relaxed_in": "r²SCAN", "starting_structure": "a calculated one from the Alexandria database"}, "values": {"filled_shells": {"Ti 3d": {"electrons_per_atom": 2.8, "centre_eV": -3.03, "lower_mark_eV": -6.1, "upper_mark_eV": -0.6}, "Ni 3d": {"electrons_per_atom": 8.7, "centre_eV": -1.96, "lower_mark_eV": -4.1, "upper_mark_eV": -0.6}, "Pt 5d": {"electrons_per_atom": 9.0, "centre_eV": -3.74, "lower_mark_eV": -6.1, "upper_mark_eV": -1.0}}, "states_at_the_fermi_level_per_eV_per_atom": 0.88, "mean_states_per_eV_per_atom_in_ranges_from_the_fermi_level": {"−1.5 to 0 eV": 1.38, "−0.3 to 0 eV": 0.97, "0 to 0.3 eV": 1.0, "0 to 1.5 eV": 0.69}, "shares_at_the_fermi_level_percent": {"Ni 3d": 46, "Pt 5d": 39, "Ti 3d": 5, "the rest": 10}, "states_at_the_fermi_level_per_eV_per_atom_of_its_element": {"Ti 3d": 0.54, "Ni 3d": 1.22, "Pt 5d": 0.58}}, "ground_state": {"method": "r²SCAN", "program": "our DFT code", "energy_above_hull_meV_per_atom": 89, "magnetic_order": "ferromagnetic"}, "notes_on_the_results": {"notes": ["Within 1.5 eV of the Fermi level the density of states, per eV and atom and averaged over about 0.1 eV, is highest (1.98) at the lower end of that range. Within 1.5 eV of the Fermi level it is lowest (0.50) at +1.35 eV."]}, "run_times": {"this_property": ["Our DFT code, r²SCAN single point with density of states (12 atoms, 336 k-points, 1,950-point k-mesh for the density of states, spin-polarised): 10 min on 16 vCPUs (Intel Xeon)."]}}